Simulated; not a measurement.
{"formula": "AgInTe2", "space_group": "I-42d", "property": "point defect", "of": {"defect": "interstitial Te"}, "method": {"name": "DD-RSH-CAM supercell at one k-point, with the atoms held where r²SCAN+rVV10 left them after a search in PBEsol, and corrected for its size", "program": "VASP 6.6.1, with our DFT code for the band gap and the permittivities, and pydefect 0.10.1 for the correction", "known_error": "This sort of defect wasn't checked systematically, but donors' levels deeper than 0.1 eV were 0.4 eV from measured ones on average, and anion vacancies' 0.2 eV."}, "notes": ["Charges from +2 to −2 were calculated, in a supercell of 48 atoms whose images lie 12.1 Å apart. There, at one mean-value k-point, away from Γ, VASP relaxed 17 defect structures with PBEsol, and then, with r²SCAN+rVV10, the best at each charge that the defect held. A relaxation stops, often at its first step in the second functional, once it is predicted to gain under 4 meV more in the first or 8 meV in the second, and that gain is counted. One that runs out of steps may have up to 50 meV left. The size correction (after Kumagai and Oba) uses a static permittivity of 11.9 to 12.6 by axis.", "Each charge's spin was chosen in PBEsol, at a k-point that splits degenerate levels, so a higher one may be the true one. Only its likeliest places were calculated, so a lower one may have been missed. Only the nearest neighbours are listed, so longer bonds may be left out.", "The remaining notes are on the crystal's structure and ground state.", "r²SCAN+rVV10 puts Cu's and Ag's filled d levels too high, so such a compound's gap is typically 0.6 to 1.1 eV too narrow, and can close.", "With spin–orbit coupling a gap in r²SCAN+rVV10 is usually too narrow, so it needn't be nearer the real one than the gap without."], "values": {"host_band_gap_eV": 1.26, "stable_charges": [1, 0], "transition_levels": [{"charges": "+1/0", "above_valence_band_eV": 0.2, "below_conduction_band_eV": 1.06}]}, "structure": {"cell": {"a": 6.476, "c": 12.758}, "sites": [["Ag", "4a", 0, 0, 0], ["In", "4b", 0, 0, 0.5], ["Te", "8d", 0.2457, 0.25, 0.125]], "relaxed_in": "r²SCAN+rVV10", "starting_structure": "a measured one from the Crystallography Open Database"}, "ground_state": {"method": "r²SCAN+rVV10", "program": "our DFT code", "energy_above_hull_meV_per_atom": 0, "magnetic_order": "none"}, "notes_on_the_results": {"notes": ["VASP then ran DD-RSH-CAM on five of the defect's structures and on the perfect cell, with the atoms held. Those are the states that were stable in r²SCAN or might become so, and the hybrid hasn't tested any other charge. The valence-band top is the perfect cell's highest level, moved by r²SCAN's step from its k-point to the true top, and the gap of 1.3 eV is DD-RSH-CAM's by our DFT code. These values leave out spin–orbit coupling, which narrows the ground state's gap by 0.19 eV. DD-RSH-CAM's share of exact exchange falls from 100% at short range to 10% at long range, which is the inverse of the crystal's electronic permittivity, and is half way between at 0.4 Å.", "As the Fermi level rises through the gap, the defect's charge goes from +1 to 0. (+1/0) lies 0.20 eV above the valence-band top and 1.06 eV below the conduction-band bottom. No negative state was found to be stable in the gap (though the crossing (0/−1) lies only 0.48 eV inside the conduction band).", "Counting from the valence-band top, the study from r²SCAN+rVV10's energies, in HSE06's gap of 1.0 eV, has (+1/0) at 0.19 eV. That puts (+1/0) 0.80 eV below HSE06's conduction-band bottom.", "At a charge of 0, it has 1 In at 2.68 Å and 1 Te at 2.79 Å, and one Te atom has moved 1.1 Å away from it. At a charge of +1, with one unpaired electron and 57% of the atoms' spin on two Te, it has 1 In at 2.75 Å, 2 Te at 2.77 to 3.34 Å and 1 Ag at 2.88 Å, and one Te atom has moved 1.1 Å away from it."]}, "run_times": {"this_property": ["Our DFT code, r²SCAN DFPT permittivity and Born charges with their ground state (8 atoms, 147 k-points, 147-point k-mesh for the density and further k-points of its own for the field's response): 97 s on 4 vCPUs (AMD EPYC 9R45).", "Our DFT code, RPA@r²SCAN dielectric matrix at one q-point with its ground state (8 atoms, 4 k-points, 1,116 empty bands, 150 eV screening cutoff): 30 s on 16 vCPUs (AMD EPYC).", "Our DFT code, DD-RSH-CAM single point (8 atoms, 75 k-points): 57 s on 16 vCPUs (AMD EPYC).", "Our DFT code, r²SCAN single point, 2 runs (8 atoms): 7 s (32 k-points) and 9 s (147 k-points) on 4 vCPUs (Intel Xeon 6975P-C).", "Our DFT code, r²SCAN single point with band energies, 3 runs (8 atoms): from 8 s (5×5×5 k-mesh, bands at 3 k-points) to 17 s (5×5×5 k-mesh, bands at 61 k-points) on 4 vCPUs, summing to 37 s.", "Our DFT code, HSE06 single point, 2 runs (8 atoms, 75 k-points): 43 to 45 s each on 16 vCPUs (AMD EPYC).", "Our DFT code, r²SCAN DFPT Γ-point phonons, permittivity and Born charges with their ground state (8 atoms, 147 k-points, 147-point k-mesh for the density and further k-points of its own for the field's response): 68 s on 16 vCPUs (AMD EPYC).", "pydefect, finite-size charge corrections, 19 runs: 2 to 4 s each on 4 vCPUs, summing to 44 s.", "Its runs, timed or not, include those on the perfect crystal, and the semilocal search for the defect's structures."]}}